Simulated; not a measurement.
{"formula": "Sr2Ag3InSb4", "space_group": "P-4m2", "property": "Mössbauer parameters", "of": {"nucleus": "121Sb"}, "method": {"name": "r²SCAN+rVV10", "program": "dft", "known_error": "In our tests its isomer shifts missed 16 measured ones by 0.5 mm/s on average, and its quadrupole couplings missed 83 measured ones of various elements, three of them Sb's, by 10% in the median."}, "notes": ["The parameters are for atoms at rest. Velocities are for the γ ray of 37.13 keV. The coupling is eQVzz, for the ground level's tabulated quadrupole moment Q of −543 mb (Stone, IAEA, INDC(NDS)-0833, 2021). A site's number counts its element's sites in the structure's order.", "The isomer shift is against InSb, from the density at the nucleus by a straight line that is fitted to the measured shifts of 16 sites. In our tests that line put InSb itself at +0.47 mm/s, and not at zero. How well it ranks similar crystals hasn't been tested.", "Spin–orbit coupling is left out, which can move the gradients at and beside In and Sb. In our tests it moved some heavy elements' by next to nothing, and Bi's in Bi₂Se₃ by over half."], "values": {"sites": {"Sb1": {"isomer_shift_mm_per_s": -1.52, "quadrupole_coupling_mm_per_s": 11.51, "Vzz_1e21_V_per_m2": -26.2, "asymmetry": 0, "Vzz_axis": "along c"}, "Sb2": {"isomer_shift_mm_per_s": -1.47, "quadrupole_coupling_mm_per_s": 11.92, "Vzz_1e21_V_per_m2": -27.2, "asymmetry": 0, "Vzz_axis": "along c"}, "Sb3": {"isomer_shift_mm_per_s": 0.56, "quadrupole_coupling_mm_per_s": -6.25, "Vzz_1e21_V_per_m2": 14.3, "asymmetry": 0.27, "Vzz_axis": "at right angles to c"}}, "mean_isomer_shift_mm_per_s": -0.47}, "structure": {"cell": {"a": 4.897, "c": 11.38}, "sites": [["Sr", "2g", 0, 0.5, 0.2676], ["Ag", "1a", 0, 0, 0], ["Ag", "2g", 0, 0.5, 0.6264], ["In", "1b", 0.5, 0.5, 0], ["Sb", "1c", 0.5, 0.5, 0.5], ["Sb", "1d", 0, 0, 0.5], ["Sb", "2g", 0, 0.5, 0.8621]], "relaxed_in": "r²SCAN+rVV10", "starting_structure": "a calculated one from the Alexandria database"}, "ground_state": {"method": "r²SCAN+rVV10", "program": "dft", "energy_above_hull_meV_per_atom": 118, "magnetic_order": "none"}, "notes_on_the_results": {"notes": ["By Löwdin's projections, Sb1's valence shell holds 1.71 s and 3.68 p electrons, of which the p orbital along the axis of Vzz holds 1.43 electrons, and the two across it 1.13 each on average; Sb2's valence shell holds 1.71 s and 3.69 p electrons, of which the p orbital along the axis of Vzz holds 1.44 electrons, and the two across it 1.13 each on average; Sb3's valence shell holds 1.55 s and 3.85 p electrons, of which the p orbital along the axis of Vzz holds 1.12 electrons, and the two across it 1.37 each on average. These counts move charge from anions to cations, so they compare only between sites with like neighbours, and to about 0.03 electron. In our tests such counts followed large changes of a gradient, but not always those of about 10%. In a few test crystals an s electron was worth about −19 mm/s of shift, and a p electron +1."]}, "run_times": {"this_property": ["r²SCAN+rVV10 single point with electric field gradients, 2 runs (10 atoms): 25 s (648 k-points) and 44 s (1,440 k-points) on 16 vCPUs (Intel Xeon).", "r²SCAN+rVV10 single point (10 atoms, 294 k-points): 78 s on 4 vCPUs (Intel Xeon).", "Together these used 24 vCPU-minutes."]}}